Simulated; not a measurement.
{"formula": "RbU2O5F", "space_group": "P4/mmm", "property": "refractive index and optical absorption", "method": {"name": "r²SCAN+U by independent particles, moved to HSE06's gap, without excitons, local fields, phonons or spin–orbit coupling", "program": "dft", "known_error": "We have no test on magnets, and in our tests on 54 other crystals with direct gaps over 1.2 eV, it missed the refractive index measured below the gap by 3% on average."}, "notes": ["In a magnet one shift for all transitions is crude, and those within an ion's own shell, which colour many such crystals, are missing. With uranium, spin–orbit coupling could lower the edge by anything from almost nothing to about 1.2 eV, and no value from this spectrum is corrected for that. If p, d or f levels of uranium form a band edge, spin–orbit coupling mixes them, which can brighten a weak or forbidden transition, though not one that parity forbids, and can shrink the spread between polarisations. r²SCAN+U misplaces the f levels of uranium, so the transitions from or to them are unreliable.", "Spin–orbit coupling, which is left out, splits a partly filled f shell, and may change the gap and this spectrum markedly.", "The onsets share the error of HSE06's gap. We have no test on such magnets, and in our tests on four magnetic dioxides of actinides HSE06 missed the measured gap by 0.3 eV on average.", "The remaining notes are on the crystal's structure and ground state.", "The ground state's moments on uranium are the spins alone, without the orbital moments that spin–orbit coupling brings. The real moments on uranium, and their order, may be quite different, or they may vanish.", "In our tests on UO₂, CeO₂ and CeF₃, the gap in r²SCAN+U was about 1 to 3 eV too narrow (against the measured gaps in Chen and Kaltsoyannis, J. Phys. Chem. C 126, 11426, 2022; Lukens et al., Chemical Science, 2023; and Itoh et al., Journal of Luminescence, 2009).", "With spin–orbit coupling a gap in r²SCAN+U is usually too narrow, so it needn't be nearer the real one than the gap without.", "r²SCAN+U can choose the wrong magnetic order, or give one to a crystal that really has none."], "structure": {"cell": {"a": 4.244, "c": 8.922}, "sites": [["Rb", "1a", 0, 0, 0], ["U", "2h", 0.5, 0.5, 0.2435], ["O", "1c", 0.5, 0.5, 0], ["O", "4i", 0, 0.5, 0.2373], ["F", "1d", 0.5, 0.5, 0.5]], "relaxed_in": "r²SCAN+U (U = 1 eV on uranium)", "starting_structure": "a calculated one from the Alexandria database"}, "values": {"refractive_index_at_long_wavelengths": 1.93, "electronic_permittivity": 3.72, "refractive_index_at_589_nm": 1.98, "refractive_index_at_589_nm_by_polarisation": {"across c": 2.04, "along c": 1.85}, "birefringence_at_long_wavelengths": 0.178, "birefringence_at_589_nm": 0.194, "abbe_number": 27, "onset_of_direct_absorption_at_1_per_μm_eV": 4.85, "onset_above_band_gap_eV": 1.07, "onset_of_direct_absorption_at_10_per_μm_eV": 4.98, "direct_absorption_at_589_nm_per_μm": 0, "efficiency_of_an_ideal_solar_cell_0.5_μm_thick_by_direct_absorption_percent": 0.0}, "ground_state": {"method": "r²SCAN+U", "program": "dft", "energy_above_hull_meV_per_atom": 38, "magnetic_order": "antiferromagnetic"}, "notes_on_the_results": {"notes": ["Every transition is moved up by 1.40 eV, which makes the least direct gap 3.79 eV, as in HSE06. That is also its band gap, to within 0.02 eV.", "The transition across r²SCAN+U's least direct gap is forbidden or nearly so: its Kane energy 2|p|²/m is under 0.01 eV. The first transition at that point whose mean Kane energy is 1 eV or more lies 1.18 eV higher.", "Direct absorption that is under 1 per μm, but can still matter in a thick piece, begins at the least direct gap of 3.79 eV.", "Some polarisation reaches 1 per μm at 4.84 eV, and at 5.06 eV all of them do, a spread of 0.21 eV. By axis, it is first reached at 4.84 eV across c and 5.06 eV along c.", "Up to 11 eV, the mean ε₂, smoothed by 0.1 eV, has 5 peaks, of which the lowest in energy and the most prominent are 4.2 at 5.3 eV, 5.3 at 7.3 eV, 3.4 at 8.7 eV and 2.5 at 9.7 eV."]}, "run_times": {"this_property": ["HSE06 single point with band energies, 2 runs (18 atoms, 32 k-points, bands at 1 k-point, spin-polarised): 2.7 to 3.1 min each on 16 vCPUs (Intel Xeon).", "PBEsol+U single point, 2 runs (18 atoms, 8 k-points, spin-polarised): 26 to 30 s each on 4 vCPUs (Intel Xeon).", "PBEsol+U search for the lowest filling of the orbitals (18 atoms, 8 k-points, spin-polarised, light settings): 98 s on 4 vCPUs (Intel Xeon).", "r²SCAN+U single point with independent-particle optics, 2 runs (18 atoms, 108 k-points, spin-polarised): 2.3 min (1 k-point for the optics, 76 empty bands) and 24 min (112 empty bands, k·p interpolation between the k-points) on 4 vCPUs (Intel Xeon).", "Together these used 3.5 vCPU-hours."]}}